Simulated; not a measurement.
{"formula": "Ti3Pd4Sn2", "space_group": "P-3m1", "property": "Mössbauer parameters", "of": {"nucleus": "119Sn"}, "method": {"name": "r²SCAN", "program": "dft", "known_error": "In our tests its isomer shifts missed 27 measured ones by 0.12 mm/s on average, and its splittings were typically a quarter off, and too large for tin(II)."}, "notes": ["The parameters are for atoms at rest. Velocities are for the γ ray of 23.87 keV. The splitting has the sign of eQVzz, for the excited level's tabulated quadrupole moment Q of −132 mb (Stone, IAEA, INDC(NDS)-0833, 2021).", "The hyperfine field rests on the calculated magnetic order, leaves out its orbital and dipolar parts, and isn't given as a value. At Sb in Pd₂MnSb it was 15% too large (Phys. Rev. C 13, OSTI 7362589).", "The isomer shift is against CaSnO₃ or SnO₂, from the density at the nucleus by a straight line that is fitted to the measured shifts of 27 sites. How well it ranks similar crystals hasn't been tested.", "Spin–orbit coupling is left out, which can move the gradients at and beside Sn. In our tests it moved some heavy elements' by next to nothing, and Bi's in Bi₂Se₃ by over half.", "The gradients are those of the magnetic state, whose order, uneven filling of the orbitals or slight distortion can give a site a gradient or an asymmetry that the structure's symmetry forbids.", "The remaining notes are on the crystal's structure and ground state.", "r²SCAN can give a metal moments that are too large, or that the real one lacks, and can choose the wrong order."], "caution": "The crystal's structure or ground state is in some doubt; see the notes after the results.", "structure": {"cell": {"a": 4.513, "c": 8.472}, "sites": [["Ti", "1a", 0, 0, 0], ["Ti", "2d", "1/3", "2/3", 0.4329], ["Pd", "2c", 0, 0, 0.3355], ["Pd", "2d", "1/3", "2/3", 0.0923], ["Sn", "2d", "1/3", "2/3", 0.7723]], "relaxed_in": "r²SCAN", "starting_structure": "a calculated one from the Alexandria database"}, "values": {"sites": {"Sn": {"isomer_shift_mm_per_s": 1.34, "quadrupole_splitting_mm_per_s": 0.44, "Vzz_1e21_V_per_m2": -5.33, "asymmetry": 0, "Vzz_axis": "along c (along its bonds to Pd and Ti)", "contact_hyperfine_field_T": null}}}, "ground_state": {"method": "r²SCAN", "program": "dft", "energy_above_hull_meV_per_atom": 51, "magnetic_order": "ferromagnetic", "kind_of_order_is_decided_in_this_method": false}, "notes_on_the_results": {"notes": ["At Sn the calculation gives a contact hyperfine field of −14.6 T, counted as positive along the crystal's net spin moment.", "By Löwdin's projections, Sn's valence shell holds 1.34 s and 3.25 p electrons, of which the p orbital along the axis of Vzz holds 1.10 electrons, and the two across it 1.07 each on average. These counts move charge from anions to cations, so they compare only between sites with like neighbours, and to about 0.03 electron. In our tests an imbalance of under 0.2 electron followed the gradient poorly. In a few test crystals an s electron was worth about +3.6 mm/s of shift, and a p electron −0.4.", "The remaining notes are on the crystal's structure and ground state.", "The magnetic order is undecided, since the lowest states are too close to rank with confidence."]}, "run_times": {"this_property": ["r²SCAN single point with electric field gradients, 2 runs (9 atoms, spin-polarised): 46 s (1,536 k-points) and 75 s (3,087 k-points) on 16 vCPUs (AMD EPYC).", "r²SCAN single point (9 atoms, 864 k-points, spin-polarised): 37 s on 16 vCPUs (AMD EPYC).", "Together these used 42 vCPU-minutes."]}}